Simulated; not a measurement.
{"formula": "Lu2Co12P7", "space_group": "P-6", "property": "electric field gradients and quadrupole couplings", "method": {"name": "r²SCAN", "program": "dft", "known_error": "In our tests on 74 crystals, none a known magnet or with a U, 83 quadrupole couplings lay typically 10% from the measured ones, but small ones can be far off, and in four salts with nearly degenerate d orbitals Fe's Mössbauer splittings were mostly 1.6 to 3 times too large."}, "notes": ["The gradients are for atoms at rest. Vzz is the tensor's principal value of largest size. A coupling is the size of eQVzz/h, for the isotope's tabulated quadrupole moment Q (Stone, IAEA, INDC(NDS)-0833, 2021). A site's number counts its element's sites in the structure's order.", "Spin–orbit coupling is left out, which can move the gradients at and beside Lu. In our tests it moved some heavy elements' by next to nothing, and Bi's in Bi₂Se₃ by over half.", "The gradients are those of the magnetic state, whose order, uneven filling of the orbitals or slight distortion can give a site a gradient or an asymmetry that the structure's symmetry forbids. Where it makes a site's atoms differ, the largest is given. An NQR line leaves out the hyperfine field of that order, which would split it.", "The remaining notes are on the crystal's structure and ground state.", "r²SCAN puts the magnetic metals Cr, Fe and Co too low in energy beside many of their compounds, so one that has been made can seem unstable, most of all where that element is among its competing phases.", "r²SCAN can give a metal moments that are too large, or that the real one lacks, and can choose the wrong order."], "caution": "Some of these results are doubtful; see the notes after them.", "structure": {"cell": {"a": 8.889, "c": 3.55}, "sites": [["Lu", "1a", 0, 0, 0], ["Lu", "1d", "1/3", "2/3", 0.5], ["Co", "3j", 0.0999, 0.3935, 0], ["Co", "3j", 0.3935, 0.215, 0], ["Co", "3k", 0.0495, 0.7678, 0.5], ["Co", "3k", 0.5367, 0.1037, 0.5], ["P", "1e", "2/3", "1/3", 0], ["P", "3j", 0.0774, 0.6292, 0], ["P", "3k", 0.2608, 0.0417, 0.5]], "relaxed_in": "r²SCAN", "starting_structure": "a calculated one from the Materials Project"}, "values": {"sites": {"Lu1": {"Vzz_1e21_V_per_m2": -1.02, "asymmetry": 0.0, "isotope": "175Lu", "quadrupole_coupling_size_MHz": 86.3, "highest_NQR_line_MHz": 18.5}, "Lu2": {"Vzz_1e21_V_per_m2": -3.2, "asymmetry": 0.0, "isotope": "175Lu", "quadrupole_coupling_size_MHz": 270, "highest_NQR_line_MHz": 57.9}, "Co1": {"Vzz_1e21_V_per_m2": -1.96, "asymmetry": 0.06, "Vzz_axis": "at right angles to c", "isotope": "59Co", "quadrupole_coupling_size_MHz": 19.9, "highest_NQR_line_MHz": 4.26}, "Co2": {"Vzz_1e21_V_per_m2": -2.57, "asymmetry": 0.34, "Vzz_axis": "at right angles to c", "isotope": "59Co", "quadrupole_coupling_size_MHz": 26.1, "highest_NQR_line_MHz": 5.53}, "Co3": {"Vzz_1e21_V_per_m2": -1.21, "asymmetry": 0.0, "Vzz_axis": "at right angles to c", "isotope": "59Co", "quadrupole_coupling_size_MHz": 12.3, "highest_NQR_line_MHz": 2.63}, "Co4": {"Vzz_1e21_V_per_m2": -1.83, "asymmetry": 0.29, "Vzz_axis": "at right angles to c", "isotope": "59Co", "quadrupole_coupling_size_MHz": 18.5, "highest_NQR_line_MHz": 3.94}, "P1": {"Vzz_1e21_V_per_m2": 5.15, "asymmetry": 0.0}, "P2": {"Vzz_1e21_V_per_m2": -1.95, "asymmetry": 0.44}, "P3": {"Vzz_1e21_V_per_m2": -0.6, "asymmetry": 0.85}}}, "ground_state": {"method": "r²SCAN", "program": "dft", "energy_above_hull_meV_per_atom": 1, "magnetic_order": "ferromagnetic"}, "notes_on_the_results": {"notes": ["By Löwdin's projections, Co1's d orbitals hold 8.01 electrons, and dxy + dx²−y² − (dxz + dyz)/2 − dz² is −0.02, with z along the axis of Vzz; Co2's d orbitals hold 8.03 electrons, and dxy + dx²−y² − (dxz + dyz)/2 − dz² is −0.04, with z along the axis of Vzz; Co4's d orbitals hold 7.91 electrons, and dxy + dx²−y² − (dxz + dyz)/2 − dz² is −0.05, with z along the axis of Vzz. These counts move charge from anions to cations, so they compare only between sites with like neighbours, and to about 0.03 electron. A positive imbalance makes Vzz more positive, but uneven p orbitals, which aren't counted, often outweigh it.", "At Lu1, Lu2, P1, P2 and P3, a coarser mesh of k-points may change the gradient by up to a quarter, or by 0.04 × 10²¹ V/m² where it is small.", "Where the asymmetry is near 1, Vzz's sign and axis say little."]}, "run_times": {"this_property": ["r²SCAN single point with electric field gradients, 2 runs (21 atoms, spin-polarised): 3.1 min (504 k-points) and 4.2 min (882 k-points) on 16 vCPUs (AMD EPYC).", "r²SCAN single point (21 atoms, 504 k-points, spin-polarised): 3.7 min on 16 vCPUs (AMD EPYC).", "Together these used 2.9 vCPU-hours."]}}